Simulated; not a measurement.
{"formula": "Sc2Te3", "space_group": "Fddd", "property": "relaxed structure and formation energy", "method": {"name": "r²SCAN+rVV10", "program": "dft", "known_error": "On compounds with a large volume per atom in our tests, it missed measured formation enthalpies by 0.06 eV per atom and volumes by 1.7% on average. Its competing phases and elements may have used one too. Put on one zero, their energies agreed within 0.13 meV per atom in nine of ten, but about one magnetic run in fifty ended in another state."}, "notes": ["A learned potential took the relaxation's first steps, and DFT finished it. No distortion of lower symmetry was looked for, except any that an order of spins or orbitals brings, so the crystal may be unstable against one.", "The hull is built from a list of measured and predicted phases of these elements, in the same method. Most of those were relaxed by a learned potential and then loosely by DFT, which in a few left the potential's cell as it was.", "In our tests the cohesive energies of 22 transition metals missed by 0.4 eV per atom on average, and a compound carries its elements' errors in proportion.", "A label such as Sc1 counts that element's sites, in the structure's order.", "The formation energy is relative to hcp Sc (ferromagnetic in r²SCAN+rVV10, unlike the real metal; the moments lower that metal by about 40 meV per Sc atom) and trigonal Te.", "With spin–orbit coupling a gap in r²SCAN+rVV10 is usually too narrow, so it needn't be nearer the real one than the gap without."], "caution": "Some of these results are doubtful; see the notes after them.", "structure": {"origin_choice": 2, "cell": {"a": 8.255, "b": 11.661, "c": 24.681}, "sites": [["Sc", "16g", 0.125, 0.125, 0.0428], ["Sc", "16g", 0.125, 0.125, 0.3746], ["Te", "16e", 0.378, 0.125, 0.125], ["Te", "32h", 0.1247, 0.3749, 0.5419]], "relaxed_in": "r²SCAN+rVV10", "before_relaxation": {"source": "a measured one from the Crystallography Open Database", "space_group": "Fddd", "origin_choice": 2, "cell": {"a": 8.222, "b": 11.629, "c": 24.608}, "sites": [["Sc", "16g", 0.125, 0.125, 0.043], ["Sc", "16g", 0.125, 0.125, 0.3747], ["Te", "16e", 0.3791, 0.125, 0.125], ["Te", "32h", 0.1249, 0.3749, 0.5418]]}}, "values": {"formation_energy_eV_per_atom": -1.442, "energy_above_hull_meV_per_atom": 0, "cohesive_energy_eV_per_atom": 4.63, "band_gap_eV": 0.24, "gap_is_direct": true, "least_direct_gap_eV": 0.24, "density_g_per_cm3": 5.29, "volume_Å3_per_atom": 29.7, "magnetic_order": "none", "formation_energy_with_spin_orbit_eV_per_atom": -1.433, "band_gap_with_spin_orbit_eV": 0.0, "states_at_fermi_level_with_spin_orbit_per_eV_per_atom": 0.018, "dimensions_of_bonding": 3, "is_polar": false, "nearest_neighbours_Å": {"Sc–Te": 2.9}, "neighbours": {"Sc1": "6 Te (2 at 2.91, 2 at 2.92 and 2 at 2.94 Å) [ScTe₆ octahedron]", "Sc2": "6 Te (2 at 2.90 and 4 at 2.92 Å) [ScTe₆ octahedron]", "Te1": "4 Sc (2 at 2.91 and 2 at 2.92 Å)", "Te2": "4 Sc (1 at 2.90, 2 at 2.92 and 1 at 2.94 Å)"}, "lowest_mixture_of_other_formulas": [{"formula": "Sc5Te8", "space_group": "C2/m", "share_of_atoms": 0.65, "formation_energy_eV_per_atom": -1.357, "structure_is_from": "Alexandria"}, {"formula": "Sc3Te4", "space_group": "Pbam", "share_of_atoms": 0.35, "formation_energy_eV_per_atom": -1.455, "structure_is_by_analogy": true}], "energy_above_that_mixture_meV_per_atom": -51}, "measured": ["Measured at 298 K: a = 8.222 Å, b = 11.629 Å and c = 24.608 Å (Assoud and Kleinke, Acta Crystallographica E, 2005; COD 9008008). The relaxed volume is 1.0% larger. In the measured cell, the relaxed fractional coordinates put every atom within 0.01 Å of its measured place.", "Measured on Sc2Te3 (phase not stated): cohesive energy 4.38 eV per atom (heats of formation).", "Measured on Sc2Te3 (phase not stated): density 5.29 g/cm³.", "Measured on Sc2Te3 (hexagonal): density 5.29 g/cm³ (298 K).", "Measured: volume 29.41 Å³/atom (298 K, diffraction)."], "notes_on_the_results": {"notes": ["The values with spin–orbit coupling rest on a further run, with no atom moved. All the others leave it out. The states at the Fermi level that it has with the coupling are averaged over about 0.1 eV, and the mesh of k-points doesn't resolve so few.", "With a gap as narrow as this crystal's, r²SCAN+rVV10 can put the wrong valley lowest, as it does in Ge.", "Through its 6 Te, Sc1 shares edges with 8 Sc, and corners with 2 Sc (Sc–Te–Sc 180°). Through its 6 Te, Sc2 shares edges with 7 Sc, and corners with 4 Sc (Sc–Te–Sc 179 to 180°).", "Another structure of this formula, one from the Materials Project in space group P-1, lies 1 meV per atom below the crystal, which counts as a tie, and has nearly the same volume.", "The relaxed crystal is itself among the listed phases, one from the Materials Project, and the Materials Project or the COD lists a sample in its space group.", "No moments survive from a start with parallel spins.", "The band gap is direct, at Γ.", "With spin–orbit coupling it has no gap, as the valence and conduction bands overlap by at least 0.04 eV.", "In r²SCAN+rVV10, a gap as narrow as this crystal's is often half the real one, or less."]}, "run_times": {"relaxation_and_ground_state": ["r²SCAN+rVV10 single point, 4 runs (20 atoms): from 9 s (25 k-points, spin-polarised, light settings) to 15 s (96 k-points) on 16 vCPUs (AMD EPYC), summing to 48 s.", "r²SCAN+rVV10 single point, 2 runs (20 atoms, 25 k-points): 12 s (light settings) and 15 s on 4 vCPUs (AMD EPYC).", "r²SCAN+rVV10 relaxation (20 atoms, 32 k-points, 5 steps): 15 s on 16 vCPUs (AMD EPYC).", "r²SCAN+rVV10 single point with band energies, 2 runs (20 atoms, 48 k-points): 13 s (bands at 18 k-points) and 22 s (bands at 63 k-points) on 16 vCPUs.", "r²SCAN+rVV10+SOC single point with band energies (20 atoms, 25 k-points, bands at 9 k-points): 26 s on 16 vCPUs (AMD EPYC).", "r²SCAN+rVV10+SOC single point with density of states (20 atoms, 32 k-points, 256-point k-mesh for the density of states): 72 s on 16 vCPUs (AMD EPYC).", "Together these used 54 vCPU-minutes."]}}